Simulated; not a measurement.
{"formula": "Bi2Mo3O12", "space_group": "P2_1/c", "property": "point defect", "of": {"defect": "N on O's site", "site": ["O", "4e", 0.3754, 0.2069, 0.4284]}, "method": {"name": "r²SCAN supercell at one k-point, searched from several starting structures in PBEsol, corrected for its size, and set against HSE06's band edges", "program": "VASP 6.6.1, with our DFT code for the band edges and the permittivity, and pydefect 0.10.1 for the correction", "known_error": "Twenty-four acceptors' levels were 0.26 eV from measured ones on average, and mostly too deep; formation energies were 0.5 eV off for Schottky and Frenkel pairs, nearly all in halides, and a like calculation of neutral oxygen vacancies was 0.8 eV off."}, "notes": ["N₂ and O₂ are taken as no richer than at 1000 K and 1 bar, and all else is at 0 K.", "The remaining notes are on the crystal's structure and ground state.", "With spin–orbit coupling a gap in r²SCAN is usually too narrow, so it needn't be nearer the real one than the gap without."], "caution": "Some of these results are doubtful; see the notes after them.", "values": {"host_band_gap_eV": 3.68, "stable_charges": [3, -1], "further_charges_may_be_stable": true, "transition_levels": [{"charges": "+3/-1", "above_valence_band_eV": 1.34, "below_conduction_band_eV": 2.34}], "formation_energy_with_fermi_level_at_valence_band_top_eV": {"+3": 0.0, "+2": 1.35, "+1": 2.74, "0": 4.17, "-1": 5.38}, "formation_energy_with_fermi_level_in_mid_gap_eV": 3.54, "growth_for_these_energies": {"favours_the_defect": "most", "chemical_potentials_from_elements_at_0_K_eV": {"N": -1.03, "O": -1.59}, "in_equilibrium_with": ["N₂ gas at 1000 K and 1 bar", "solid Bi₂Mo₂O₉ from the Materials Project", "solid Mo₄O₁₁ from OQMD"]}, "capture_of_a_carrier": {"charge_before": 0, "captures": "electron", "zero_phonon_line_eV": 2.47, "relaxation_energy_eV": 1.07, "mean_phonon_energy_meV": 54, "huang_rhys_factor": 20.1, "classical_barrier_to_nonradiative_capture_eV": 0.45, "emission_peak_if_radiative_eV": 1.4, "emission_width_at_300_K_eV": 0.64}}, "structure": {"cell": {"a": 7.709, "b": 11.463, "c": 11.951, "beta": 114.61}, "sites": [["Bi", "4e", 0.09, 0.1294, 0.4181], ["Bi", "4e", 0.2634, 0.6329, 0.7562], ["Mo", "4e", 0.0435, 0.6139, 0.4191], ["Mo", "4e", 0.2601, 0.1321, 0.8006], ["Mo", "4e", 0.4241, 0.6501, 0.1073], ["O", "4e", 0.0444, 0.2087, 0.8007], ["O", "4e", 0.0606, 0.0542, 0.2394], ["O", "4e", 0.1276, 0.2108, 0.0783], ["O", "4e", 0.1345, 0.5493, 0.5777], ["O", "4e", 0.1564, 0.0584, 0.6603], ["O", "4e", 0.2219, 0.6962, 0.1489], ["O", "4e", 0.2319, 0.7043, 0.4328], ["O", "4e", 0.2962, 0.5606, 0.9791], ["O", "4e", 0.3035, 0.0289, 0.9111], ["O", "4e", 0.3754, 0.2069, 0.4284], ["O", "4e", 0.4568, 0.0503, 0.2799], ["O", "4e", 0.4881, 0.185, 0.7973]], "relaxed_in": "r²SCAN", "starting_structure": "a calculated one from the Materials Project"}, "ground_state": {"method": "r²SCAN", "program": "our DFT code", "energy_above_hull_meV_per_atom": 0, "magnetic_order": "none"}, "notes_on_the_results": {"notes": ["Charges from +3 to −1 were calculated, in a supercell of 136 atoms whose images lie 12.0 Å apart. There, at one mean-value k-point, away from Γ, VASP relaxed 18 defect structures with PBEsol, and then, with r²SCAN, the best at each charge that the defect held. A relaxation stops, often at its first step in the second functional, once it is predicted to gain under 4 meV more in the first or 8 meV in the second, and that gain is counted. One that runs out of steps may have up to 50 meV left. The size correction (after Kumagai and Oba) uses a static permittivity of 18 to 37 by axis. Of three sites it is on the one that is lowest at a charge of −1, by 0.02 and 0.06 eV in PBEsol. Its other charges were started only there, and on another site its levels may differ. Of the twelve sites that O has, only three were calculated.", "Aligned by the mean electrostatic potential, HSE06's valence-band top lies 0.47 eV below r²SCAN's, and its conduction-band bottom 0.30 eV above r²SCAN's, whose gap is 2.91 eV with the supercell's settings. These values leave out spin–orbit coupling, which narrows the ground state's gap by 0.17 eV. Unless it is said below, a deep level stays put while those edges move, so its depth changes by that edge's shift.", "The level (+3/−1) takes more than one electron at once (negative U), and there the charge +2 lies 0.01 eV higher, +1 lies 0.05 eV higher and 0 lies 0.13 eV higher.", "At a charge of −1, it has 1 Mo at 1.83 Å, where O had 1 Mo at 1.88 Å. At a charge of +3, it has 2 O at 1.40 to 1.43 Å and 1 Mo at 2.07 Å, where O had 1 Mo at 1.88 Å, and lies 1.5 Å off the site, and one O atom has moved 1.8 Å towards the defect's site.", "At a charge of +1 it or the atoms near it can rearrange, but the best such structure that was found misses being stable by 0.05 eV where it comes nearest: it has 1 O at 1.48 Å and 1 Mo at 1.89 Å, where O had 1 Mo at 1.88 Å, and lies 1.0 Å off the site.", "At a charge of 0 the defect can capture an electron from the conduction-band bottom, which frees 2.47 eV. The atoms then move, by 3.8 amu^½ Å in mass-weighted distance, and give 1.07 eV to phonons, so the emission peaks at 1.40 eV. Of that relaxation, 0.25 eV is the correction for the cell's size, mostly for the ions' polarisation beyond it. The motion and its forces are only those within the cell. By the forces that set off that motion, the phonons' mean energy is 54 meV, and so the Huang–Rhys factor is 20. That makes the band 0.57 eV wide at half its height in the cold, and 0.64 eV at 300 K. The two states' parabolas cross 0.45 eV up, which is the classical barrier to capture without light. Any error in HSE06's gap passes into these energies. This capture is at the level (0/−1), 1.21 eV above the valence-band top and 2.47 eV below the conduction-band bottom. That isn't among the levels above, since the state at a charge of 0 misses being stable by 0.13 eV where it comes nearest. In that state, with one unpaired electron and 66% of the atoms' spin on one N, it has 2 Mo at 1.98 to 2.29 Å and 1 Bi at 2.36 Å, where O had 2 Mo at 1.88 to 2.32 Å and 1 Bi at 2.33 Å. Stiff modes rule the phonons' mean energy, so the Huang–Rhys factor is a lower bound. The electron is taken from its band's edge, though by this method it first traps itself in this crystal, by 0.56 eV, which would lower the zero-phonon line by as much. In our tests in GaN, this method's emission peaks were 0.15 to 0.9 eV too low.", "No charge more positive than +3 was calculated, though it may reach one, so a level may be missing, and the formation energy too high. Only the nearest neighbours are listed, so longer bonds may be left out. In such a compound of Bi and Mo, HSE06's gap may be too wide as well as too narrow, and the levels' depths err with it. The edges' error also passes into the formation energies of charged states, and of those with a shallow or localised carrier.", "Another form of this crystal is 1 meV per atom lower, so this one may be unstable to a distortion that this supercell can't hold.", "The remaining notes are on the crystal's structure and ground state.", "The ground state's band edges weren't searched for again with spin–orbit coupling, so its gap with that may be too wide.", "Without spin–orbit coupling, a wide gap in r²SCAN of an oxide of Bi is typically within about 10% of the measured edge of absorption."]}, "run_times": {"this_property": ["Our DFT code, r²SCAN single point (68 atoms, 12 k-points): 19 s on 16 vCPUs (AMD EPYC).", "Our DFT code, HSE06 single point with band energies (68 atoms, 6 k-points, bands at 3 k-points): 7.0 min on 32 vCPUs (AMD EPYC).", "Our DFT code, r²SCAN single point with band energies (68 atoms, 24 k-points, bands at 4 k-points): 31 s on 16 vCPUs (AMD EPYC).", "Our DFT code, r²SCAN DFPT Γ-point phonons, permittivity and Born charges with their ground state (68 atoms, 20 k-points, further k-points of its own for the field's response): 13 min on 16 vCPUs (AMD EPYC).", "pydefect, finite-size charge corrections, 22 runs: 2 to 3 s each on 4 vCPUs (AMD EPYC), summing to 53 s.", "Its runs, timed or not, include those on the perfect crystal, and any on an element, but not those behind its hull of competing phases."]}}